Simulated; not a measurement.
{"formula": "V2AlC", "space_group": "R-3m", "property": "optical response and colour of a metal", "method": {"name": "r²SCAN", "program": "dft", "known_error": "In our tests on 21 metals, its reflectance near 633 nm missed the measured one by 4 percentage points in the median, but by 19 to 28 in copper, TiN and AuAl₂, and in an earlier test by 38 in VN."}, "notes": ["The spectrum is that of independent particles, without local fields or spin–orbit coupling. The free electrons' damping isn't calculated, but taken as 0.1 eV. The transitions between bands are smeared by 0.1 eV, and their lifetimes, which would smooth peaks and dips, are left out.", "A reflectance is a flat surface's at normal incidence, and the colour is that of its mirror reflection in daylight. They and ε are means over polarisations. The film is free-standing and has that mean ε, and the sunlight is AM1.5G. The sphere is far smaller than the wavelength, and a value for a range is a mean over photon energy. The dip is the lowest clear local minimum from 390 to 750 nm, and its place is only rough.", "These are the figures of the magnetic order that is given, and can change much with that order. The plasma energy and colour can be far off if the moments are false.", "The lowest plasmon is taken as the first energy at which ε₁ rises through zero with an ε₂ under 2, or under 5 if that zero is sharp. The strongest peak of energy loss can lie far higher. Over 8 eV ε₁ often grazes zero, so the plasmon can be many eV wide, and another zero could have counted. Its energy hasn't been tested against measurement."], "caution": "The crystal's structure or ground state is in some doubt; see the notes after the results.", "structure": {"cell": {"a": 2.889, "c": 20.07}, "sites": [["V", "6c", 0, 0, 0.2223], ["Al", "3a", 0, 0, 0], ["C", "3b", 0, 0, 0.5]], "relaxed_in": "r²SCAN", "starting_structure": "a calculated one from the Alexandria database"}, "values": {"unscreened_plasma_energy_of_free_electrons_eV": 2.82, "least_unscreened_plasma_energy_over_polarisations_eV": 2.15, "polarisation_of_plasmon_and_onset": "across c", "lowest_plasmon_eV": 18.15, "interband_onset_eV": null, "reflectance_percent": {"450 nm": 49, "550 nm": 49, "633 nm": 49, "650 nm": 51}, "permittivity_at_633_nm": {"ε1": 4.6, "ε2": 18}, "dip_in_reflectance": {"wavelength_nm": 600, "reflectance_percent": 47}, "interband_ε2": {"0.5 eV": 64, "0.75 eV": 61, "1 eV": 37, "1.25 eV": 24, "1.5 eV": 22, "2 eV": 17, "3 eV": 15, "5 eV": 11}, "colour_CIELAB": {"L*": 75, "a*": -1, "b*": -1, "C*": 2}, "sunlight_absorbed_by_an_opaque_piece_percent": 45, "daylight_through_a_10_nm_film_percent": 23, "width_of_hyperbolic_range_eV": 0.0, "absorption_of_a_small_sphere_in_water_um2_per_um3": {"400 to 700 nm": 12, "700 to 1350 nm": 5.4}, "mean_interband_ε2_from_800_to_2500_nm": 41}, "ground_state": {"method": "r²SCAN", "program": "dft", "energy_above_hull_meV_per_atom": 95, "magnetic_order": "antiferromagnetic", "kind_of_order_is_decided_in_this_method": false}, "notes_on_the_results": {"notes": ["The free electrons' plasma energy is 2.82 eV (3.1 across c and 2.1 along c). The plasmon is given for light polarised across c, where the crystal conducts best. That polarisation's ε₁ first rises through zero at 0.39 eV, but with an ε₂ of 63 that is too damped to count as a plasmon. The lowest zero that is sharp, or has little loss, is the plasmon at 18.15 eV.", "Up to 8 eV, the mean ε₂ of the transitions between bands has local peaks of 68 at 0.6 eV, 17 at 4.2 eV and 13 at 6.4 eV. For light polarised across c, the ε₂ of the transitions between bands is already over 1 at 0.3 eV, the lowest energy that is looked at, so no onset is given. A clear window, in which it stays under 1 just above the plasmon, is looked for only where the plasmon lies under 5 eV.", "Between 0.5 and 5 eV, a small sphere of it in water absorbs with its most prominent peak at 3.64 eV, where its cross-section for each volume is 26 μm² per μm³ and ε is 2.6 + 9.1i for the polarisation that absorbs most. By 5 eV that cross-section has risen further, to 48. The sphere's plasmon needs ε₁ near −3.5 and a small ε₂.", "From 5.54 eV to 6.38 eV, ε₁ is negative for one polarisation and positive for another, and that is the widest of several such stretches. But to count as hyperbolic it has to be larger in size than ε₂ in both, and no such range is 0.05 eV wide. Within that stretch it comes nearest at 5.62 eV, where ε is −1.8 + 10i across c and 1.5 + 7.5i along c.", "The remaining notes are on the crystal's structure and ground state.", "The crystal lies 95 meV per atom above another structure of this formula, one from the Materials Project in space group P6_3/mmc.", "The magnetic order is undecided, since the lowest states are too close to rank with confidence. DFT often gives a metal weak moments that the real one lacks, so this one's may not be real."]}, "run_times": {"this_property": ["r²SCAN single point with independent-particle optics (8 atoms, 2,888 k-points, 52 empty bands, spin-polarised): 7.6 min on 16 vCPUs (AMD EPYC)."]}}